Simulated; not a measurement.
{"formula": "BaSr2Al", "space_group": "P4/mmm", "property": "orbital make-up of the electronic states", "method": {"name": "r²SCAN, with Löwdin's projections of the states", "program": "our DFT code", "known_error": "In our tests on 61 crystals, our DFT code and VASP agreed within 0.05 eV on a centre and 1 point on a share nine times in ten, but another choice of orbitals often changes a share by 10 to 60% of itself, and typically moves a centre by 0.1 eV, or by 0.3 for an early metal's d and 0.7 for a metal's p."}, "notes": ["Our DFT code projects the states on free atoms' orbitals, made orthogonal by Löwdin's method, and our own script averages over energy, so counts and shares are approximate.", "A shell's centre is the mean energy of the middle 80% of its filled states, over all its element's atoms, and its marks are the means around their 10% and 90% points. Its count includes its share of the bonds, so a formally empty shell has one too.", "Energies are from the Fermi level, and states are counted down to −17 eV. A shell may have gaps between its marks, so its centre is a mean and needn't be a level. Weight in a distant band can pull a mark far out, and the centre too.", "Densities of states are of both spins, and are converged to about 5%, except beside narrow peaks and in dips. Those at the Fermi level are averaged over about 0.1 eV, so beside a steep edge they take in its tail.", "The rest of the states lies in shells that aren't named, such as most elements' outer s, or in no orbital, as between the atoms. Most metals' empty p shells aren't projected on, so their neighbours' counts and shares take in part of that weight.", "The empty d shells of Ba and Sr are projected on for the shares, and not for the counts.", "The d shells of Ba and Sr are wide enough to take in part of the neighbours' states, so their weight at the Fermi level can be too high.", "These states are calculated without spin–orbit coupling, which would split Ba 5p."], "caution": "The crystal's structure or ground state is in some doubt; see the notes after the results.", "values": {"filled_shells": {"Ba 5p": {"electrons_per_atom": 6.0, "centre_eV": -14.64, "lower_mark_eV": -14.9, "upper_mark_eV": -14.4}, "Al 3p": {"electrons_per_atom": 3.0, "centre_eV": -1.04, "lower_mark_eV": -2.4, "upper_mark_eV": -0.2}}, "states_at_the_fermi_level_per_eV_per_atom": 0.63, "mean_states_per_eV_per_atom_in_ranges_from_the_fermi_level": {"−1.5 to 0 eV": 0.89, "−0.3 to 0 eV": 0.88, "0 to 0.3 eV": 0.65, "0 to 1.5 eV": 1.01}, "shares_at_the_fermi_level_percent": {"Sr 4d": 31, "Ba 5d": 28, "Al 3p": 24, "the rest": 16}, "states_at_the_fermi_level_per_eV_per_atom_of_its_element": {"Ba 5d": 0.71, "Sr 4d": 0.4, "Al 3p": 0.61}}, "structure": {"cell": {"a": 4.038, "c": 11.063}, "sites": [["Ba", "1a", 0, 0, 0], ["Sr", "2h", 0.5, 0.5, 0.3267], ["Al", "1b", 0, 0, 0.5]], "relaxed_in": "r²SCAN", "starting_structure": "a calculated one from the Alexandria database"}, "ground_state": {"method": "r²SCAN", "program": "our DFT code", "energy_above_hull_meV_per_atom": 77, "magnetic_order": "antiferromagnetic"}, "notes_on_the_results": {"notes": ["Within 1.5 eV of the Fermi level the density of states, per eV and atom and averaged over about 0.1 eV, is highest (1.45) at the upper end of that range. Within 1.5 eV of the Fermi level it is lowest (0.58) at the lower end of that range.", "The remaining notes are on the crystal's structure and ground state.", "Only some starts reach its moments, and DFT often gives such a metal moments that the real one lacks, so this one's may not be real."]}, "run_times": {"this_property": ["Our DFT code, r²SCAN single point with density of states, 2 runs (8 atoms, 243 k-points, 768-point k-mesh for the density of states, spin-polarised): 40 to 54 s each on 16 vCPUs (Intel Xeon).", "Of these, the runs added for the analysis of the shells (methods run: r²SCAN) used 11 vCPU-minutes.", "Of these, the runs added for the analysis of the Fermi level (methods run: r²SCAN) used 14 vCPU-minutes.", "A calculation may also rest on runs that weren't added for it."]}}